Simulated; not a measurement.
{"formula": "Zr5Ge3", "space_group": "P6_3/mcm", "property": "surface energy and work function", "of": {"face": "(1 0 -1 1)", "terminations": ["2 Zr, with Ge at 0.60 Å beneath it as cut", "Ge, with Zr at 0.13 Å beneath it as cut"]}, "method": {"name": "r²SCAN on a slab", "program": "dft", "known_error": "In our r²SCAN tests, work functions were 0.2 eV too low on average and up to 0.7 (37 faces of 16 crystals), and five elements' mean surface energies within 21% of measurement; compounds' are untested."}, "notes": ["The surface stress is rough: in our test on one face of a metal, it went from 0.8 to 1.9 N/m with the mesh and the thickness.", "The cut breaks 24.8 Zr–Zr (2.81 to 3.56 Å) and 23.4 Zr–Ge (2.76 to 3.01 Å) bonds per nm², for the two new faces together.", "The slab's two sides differ, so its energy and stress are their means, and any pair of numbers is in the order of the terminations.", "The slab is bare and stoichiometric. A learned potential (PET-OMat) chose its cut and starting positions, from which r²SCAN relaxed it, with its middle held. A reconstruction may have been missed, and no other thickness was tried."], "structure": {"cell": {"a": 8.085, "c": 5.613}, "sites": [["Zr", "4d", "1/3", "2/3", 0], ["Zr", "6g", 0.2541, 0, 0.25], ["Ge", "6g", 0.6126, 0, 0.25]], "relaxed_in": "r²SCAN", "starting_structure": "a calculated one from the Materials Project", "slab": {"atoms": 48, "thickness_A": 13.1, "surface_cell": {"a": 8.09, "b": 9.84, "gamma": 65.8}}}, "values": {"mean_surface_energy_J_per_m2": 1.99, "work_function_eV": [3.33, 3.5], "mean_tensile_surface_stress_averaged_over_directions_N_per_m": 1.8, "outer_atoms_move_out_from_slab_middle_A": [{"Zr": {"least": -0.49, "greatest": -0.28}}, {"Ge": -0.28}]}, "ground_state": {"method": "r²SCAN", "program": "dft", "energy_above_hull_meV_per_atom": 0, "magnetic_order": "none"}, "notes_on_the_results": {"notes": ["Another cut of this face gives 1.97 J/m²."]}, "run_times": {"this_property": ["The learned potential PET-OMat, first guess at the structure, which DFT may not use (16 atoms): 10 s on 4 vCPUs (AMD EPYC).", "The learned potential PET-OMat, screening and relaxations of candidate slabs, 3 runs (at most 112 atoms): from 45 s (1 face) to 1.8 min (11 faces) on 16 vCPUs, summing to 3.5 min.", "r²SCAN relaxation in a fixed cell, 5 runs (cell with vacuum): from 71 s (32 atoms, 35 k-points, 3 steps) to 9.3 min (48 atoms, 20 k-points, 6 steps) on 16 vCPUs, summing to 27 min.", "r²SCAN single point, 9 runs: from 14 s (16 atoms, 588 k-points) to 3.3 min (48 atoms, 42 k-points, cell with vacuum) on 16 vCPUs (AMD EPYC), summing to 12 min.", "Together these used 11 vCPU-hours.", "These runs were for 5 cuts of its faces together."]}}